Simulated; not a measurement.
{"formula": "KTaS5", "space_group": "P2_1/c", "property": "refractive index and optical absorption", "method": {"name": "r²SCAN by independent particles, moved to HSE06's gap, without excitons, local fields, phonons or spin–orbit coupling", "program": "dft", "known_error": "In our tests on 54 crystals with direct gaps over 1.2 eV, it missed the refractive index measured below the gap by 3% on average, while Abbe numbers were about a quarter too high, and absorption near the edge was often only half the measured."}, "notes": ["The onsets share the error of HSE06's gap. In our tests on 150 semiconductors to which it gave 1 to 4 eV, HSE06 missed the measured gap by 0.3 eV on average, and was up to about 1 eV too narrow in ionic ones.", "Coordinates of k are in the reciprocal axes of the conventional cell.", "The remaining notes are on the crystal's structure and ground state.", "The gap in r²SCAN is typically 20 to 30% too narrow, by our tests."], "values": {"refractive_index_at_long_wavelengths": 2.48, "electronic_permittivity": 6.13, "refractive_index_at_589_nm": 2.73, "refractive_index_at_589_nm_by_polarisation": {"perpendicular to the bc plane": 2.52, "along c": 2.72, "along b": 2.93}, "birefringence_at_long_wavelengths": 0.233, "birefringence_at_589_nm": 0.404, "abbe_number": null, "onset_of_direct_absorption_at_1_per_μm_eV": 2.5, "onset_above_band_gap_eV": 0.07, "onset_of_direct_absorption_at_10_per_μm_eV": 2.62, "direct_absorption_at_589_nm_per_μm": 0, "efficiency_of_an_ideal_solar_cell_0.5_μm_thick_by_direct_absorption_percent": 12.0}, "structure": {"cell": {"a": 15.388, "b": 6.466, "c": 15.615, "beta": 120.47}, "sites": [["K", "4e", 0.1493, 0.1392, 0.0852], ["K", "4e", 0.3496, 0.6371, 0.9323], ["Ta", "4e", 0.0362, 0.0659, 0.7444], ["Ta", "4e", 0.4649, 0.5815, 0.7084], ["S", "4e", 0.0402, 0.6508, 0.3775], ["S", "4e", 0.0572, 0.5966, 0.1094], ["S", "4e", 0.1112, 0.7308, 0.7378], ["S", "4e", 0.1237, 0.1622, 0.3751], ["S", "4e", 0.2046, 0.2167, 0.8128], ["S", "4e", 0.297, 0.7385, 0.6056], ["S", "4e", 0.3754, 0.6464, 0.2496], ["S", "4e", 0.3885, 0.2471, 0.6263], ["S", "4e", 0.4453, 0.083, 0.0538], ["S", "4e", 0.4594, 0.1342, 0.3372]], "relaxed_in": "r²SCAN", "starting_structure": "a measured one from the Crystallography Open Database"}, "ground_state": {"method": "r²SCAN", "program": "dft", "energy_above_hull_meV_per_atom": 0, "magnetic_order": "none"}, "notes_on_the_results": {"notes": ["Every transition is moved up by 0.61 eV, which makes the least direct gap 2.50 eV, as in HSE06. The band gap in HSE06 is 2.43 eV, and without phonons nothing is absorbed between the two.", "The transition across r²SCAN's least direct gap, at a point near k = (0.4, 0.22, −0.08), is weak: its Kane energy 2|p|²/m is 0.17 eV, as a mean over polarisations. That is summed over the 2 transitions within about 0.03 eV of the lowest. The first transition at that point whose mean Kane energy is 1 eV or more lies 0.98 eV higher.", "Some polarisation reaches 1 per μm at 2.50 eV, and at 2.68 eV all of them do, a spread of 0.18 eV. The first polarisation lies along b and the last perpendicular to the bc plane, 90° apart.", "Up to 10 eV, the mean ε₂, smoothed by 0.1 eV, has peaks of 4.2 at 3.2 eV and 7.6 at 5.8 eV.", "The mean index rises by 0.5300 from 656 to 486 nm, for an Abbe number of 3.3, which doesn't count, since the crystal absorbs at or near those wavelengths.", "Sunlight (AM1.5G) offers 7.1 mA/cm² above the band gap of 2.43 eV, of which a film 500 nm thick on a mirror, with no reflection at its front, absorbs 6.1 by direct transitions. With only the radiative loss of a perfect absorber with that gap, a film's efficiency would be 12.0%."]}, "run_times": {"this_property": ["HSE06 single point with band energies (56 atoms, 9 k-points, bands at 9 k-points): 76 s on 32 vCPUs (AMD EPYC).", "r²SCAN single point with independent-particle optics (56 atoms, 16 k-points, 8-point k-mesh for the optics, 492 bands, k·p interpolation between the k-points): 1.7 min on 16 vCPUs (AMD EPYC).", "r²SCAN single point with independent-particle optics (56 atoms, 16 k-points, 1 k-point for the optics, 134 empty bands): 76 s on 16 vCPUs (AMD EPYC).", "Together these used 87 vCPU-minutes."]}}